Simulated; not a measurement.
{"formula": "RbYS2", "space_group": "R-3m", "property": "point defect", "of": {"defect": "Rb on Y's site"}, "method": {"name": "r²SCAN+rVV10 supercell at one k-point, searched from several starting structures in PBEsol, corrected for its size, and set against HSE06's band edges", "program": "VASP 6.6.1, with our DFT code for the band edges and the permittivity, and pydefect 0.10.1 for the correction", "known_error": "This sort of defect wasn't checked systematically, but donors' levels deeper than 0.1 eV were 0.4 eV from measured ones on average, and anion vacancies' 0.6 eV, and localised holes were up to 0.8 eV too deep; formation energies were 0.5 eV off for Schottky and Frenkel pairs, nearly all in halides, and a like calculation of neutral oxygen vacancies was 0.8 eV off."}, "notes": ["Charges from +2 to −2 were calculated, in a supercell of 48 atoms whose images lie 11.4 Å apart. There, at one mean-value k-point, away from Γ, VASP relaxed 14 defect structures with PBEsol, and then, with r²SCAN+rVV10, the best at each charge that the defect held. A relaxation stops, often at its first step in the second functional, once it is predicted to gain under 4 meV more in the first or 8 meV in the second, and that gain is counted. One that runs out of steps may have up to 50 meV left. The size correction (after Kumagai and Oba) uses a static permittivity of 7.2 to 12.4 by axis.", "The remaining notes are on the crystal's structure and ground state.", "The gap in r²SCAN+rVV10 is typically 20 to 30% too narrow, by our tests."], "caution": "Some of these results are doubtful; see the notes after them.", "values": {"host_band_gap_eV": 3.27, "stable_charges": [0, -1, -2], "further_charges_may_be_stable": true, "transition_levels": [{"charges": "0/-1", "above_valence_band_eV": null, "below_conduction_band_eV": null}, {"charges": "-1/-2", "above_valence_band_eV": 1.07, "below_conduction_band_eV": 2.2, "kind": "hole localised at the defect"}], "formation_energy_with_fermi_level_at_valence_band_top_eV": {"0": null, "-1": 3.59, "-2": 4.67}, "formation_energy_with_fermi_level_in_mid_gap_eV": 1.4, "growth_for_these_energies": {"favours_the_defect": "most", "chemical_potentials_from_elements_at_0_K_eV": {"Rb": -1.48, "Y": -5.79}, "in_equilibrium_with": ["solid Rb₂S₂ from the Materials Project"]}, "opposite_growth": {"chemical_potentials_from_elements_at_0_K_eV": {"Rb": 0.0, "Y": -0.51}, "in_equilibrium_with": ["solid YS from the Materials Project"], "adds_to_formation_energy_eV": 3.81}, "unpaired_electrons": {"-1": 1, "-2": 0}, "capture_of_a_carrier": {"charge_before": -1, "captures": "electron", "zero_phonon_line_eV": 2.2, "relaxation_energy_eV": 0.54, "mean_phonon_energy_meV": 24, "huang_rhys_factor": 22.1, "classical_barrier_to_nonradiative_capture_eV": 1.27, "emission_peak_if_radiative_eV": 1.66, "emission_width_at_300_K_eV": 0.41}}, "structure": {"cell": {"a": 4.046, "c": 22.828}, "sites": [["Rb", "3a", 0, 0, 0], ["Y", "3b", 0, 0, 0.5], ["S", "6c", 0, 0, 0.2313]], "relaxed_in": "r²SCAN+rVV10", "starting_structure": "a measured one from the Crystallography Open Database"}, "ground_state": {"method": "r²SCAN+rVV10", "program": "our DFT code", "energy_above_hull_meV_per_atom": 0, "magnetic_order": "none"}, "notes_on_the_results": {"notes": ["Aligned by the mean electrostatic potential, HSE06's valence-band top lies 0.37 eV below r²SCAN+rVV10's, and its conduction-band bottom 0.24 eV above r²SCAN+rVV10's, whose gap is 2.66 eV with the supercell's settings. Unless it is said below, a deep level stays put while those edges move, so its depth changes by that edge's shift.", "The level (0/−1) isn't given: a further hole may well be held like the one before it, but this method can't show how deeply. At the level (−1/−2) the hole is localised on a single S (one with 4 Rb and 2 Y neighbours). Its energy is taken from the orbital that it empties, in the distorted cell with that orbital filled, since r²SCAN would spread it out, and moves with the valence-band top from r²SCAN to HSE06. It isn't known whether the defect can turn positive.", "At a charge of −2, it has 6 S at 3.09 Å, where Y had 6 S at 2.76 Å. At a charge of −1 the defect has the localised hole. 59% of its orbital is on one S, with 8% on one Rb and 7% on another S nearby. The first S's 2 bonds to Y, of 2.71 Å, lengthen by between 0.11 and 0.15 Å, and its 4 bonds to Rb, of 3.08 to 3.31 Å, change by between −0.01 and +0.12 Å.", "At a charge of 0 it or the atoms near it can rearrange, but the best such structure that was found misses being stable by 0.72 eV where it comes nearest: it has 6 S at 2.89 to 3.11 Å and 1 Y at 3.45 Å, where Y had 6 S at 2.76 Å, and lies 0.5 Å off the site, and 2 S atoms have moved 0.8 Å off their sites, and two S have formed a bond of 2.17 Å.", "At a charge of −1 the defect can capture an electron from the conduction-band bottom, which frees 2.20 eV. The atoms then move, by 3.0 amu^½ Å in mass-weighted distance, and give 0.54 eV to phonons, so the emission peaks at 1.66 eV. Of that relaxation, 0.23 eV is the correction for the cell's size, mostly for the ions' polarisation beyond it. The motion and its forces are only those within the cell. By the forces that set off that motion, the phonons' mean energy is 24 meV, and so the Huang–Rhys factor is 22. That makes the band 0.27 eV wide at half its height in the cold, and 0.41 eV at 300 K. The two states' parabolas cross 1.3 eV up, which is the classical barrier to capture without light. Any error in HSE06's gap passes into these energies. Stiff modes rule the phonons' mean energy, so the Huang–Rhys factor is a lower bound. In our tests in GaN, this method's emission peaks were 0.15 to 0.9 eV too low.", "These further numbers aren't settled. By r²SCAN+rVV10's own states, at +1, 0, −1 and −2, without the trapped one, (0/−1) lies 0.39 eV inside the valence band.", "These numbers aren't settled, and are only for information. With the Fermi level at the valence-band top, the formation energy came out at 3.48 eV or less at a charge of 0. A bound isn't a run's energy, but that of the next charge with a weakly bound carrier added.", "With the Fermi level less than 0.93 eV below the conduction-band bottom its energy is below zero, so it would form until it had pushed the Fermi level back.", "Only the nearest neighbours are listed, so longer bonds may be left out. HSE06 often makes so wide a gap too narrow, by a few tenths of an eV or, in the widest, by over 2 eV, so levels may lie further from one edge or both than is given, and one just inside the true gap may be missed. The edges' error also passes into the formation energies of charged states, and of those with a shallow or localised carrier."]}, "run_times": {"this_property": ["Our DFT code, r²SCAN single point, 2 runs (4 atoms): 4 s (100 k-points) and 6 s (392 k-points) on 4 vCPUs (AMD EPYC).", "Our DFT code, r²SCAN single point with band energies, 2 runs (4 atoms, 100 k-points): 4 s (bands at 8 k-points) and 6 s (bands at 68 k-points) on 4 vCPUs (AMD EPYC).", "Our DFT code, HSE06 single point (4 atoms, 100 k-points): 10 s on 16 vCPUs (AMD EPYC).", "Our DFT code, r²SCAN single point with band energies (4 atoms, 196 k-points, bands at 4 k-points): 5 s on 4 vCPUs (AMD EPYC).", "Our DFT code, r²SCAN DFPT Γ-point phonons, permittivity and Born charges with their ground state (4 atoms, 100 k-points, further k-points of its own for the field's response): 23 s on 4 vCPUs (AMD EPYC).", "pydefect, finite-size charge corrections, 17 runs: 2 to 3 s each on 4 vCPUs (AMD EPYC), summing to 36 s.", "Its runs, timed or not, include those on the perfect crystal, and any on an element, but not those behind its hull of competing phases."]}}